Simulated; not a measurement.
{"formula": "Ca2MnCrO6", "space_group": "P-1", "property": "refractive index and optical absorption", "method": {"name": "r²SCAN+U by independent particles, moved to HSE06's gap, without excitons, local fields, phonons or spin–orbit coupling", "program": "dft", "known_error": "We have no test on magnets, and in our tests on 54 other crystals with direct gaps over 1.2 eV, it missed the refractive index measured below the gap by 3% on average."}, "notes": ["HSE06 can hold up moments and open a false gap in a compound that is really a metal, as many with one d electron or a mixed valence are.", "The onsets share the error of HSE06's gap. In our tests on 44 magnetic insulators of 3d metals, HSE06 missed the measured gap, mostly an edge of absorption, by 0.7 eV on average, and was usually too wide.", "Coordinates of k are in the reciprocal axes of the conventional cell.", "The remaining notes are on the crystal's structure and ground state.", "In our tests on oxides, the gap in r²SCAN with a U missed measured ones by 0.5 eV on average, and was about as often too wide as too narrow.", "r²SCAN+U can choose the wrong magnetic order, or give one to a crystal that really has none.", "With a U, an order of the d orbitals can distort a crystal far more than it really does."], "caution": "Some of these results are doubtful; see the notes after them.", "values": {"refractive_index_at_long_wavelengths": 2.58, "electronic_permittivity": 6.65, "refractive_index_at_589_nm": 3.23, "refractive_index_at_589_nm_by_polarisation": {"at 31° from a": 2.95, "at 32° from b": 3.03, "at 15° from c": 3.65}, "birefringence_at_long_wavelengths": 0.183, "birefringence_at_589_nm": 0.702, "abbe_number": null, "onset_of_direct_absorption_at_1_per_μm_eV": 2.06, "onset_above_band_gap_eV": 0.09, "onset_of_direct_absorption_at_10_per_μm_eV": 2.23, "direct_absorption_at_589_nm_per_μm": 3.8, "efficiency_of_an_ideal_solar_cell_0.5_μm_thick_by_direct_absorption_percent": 20.1}, "structure": {"cell": {"a": 5.269, "b": 5.326, "c": 7.411, "alpha": 90.12, "beta": 90.13, "gamma": 90.14}, "sites": [["Ca", "2i", 0.0062, 0.5397, 0.2511], ["Ca", "2i", 0.4907, 0.0389, 0.2518], ["Mn", "1a", 0, 0, 0], ["Mn", "1b", 0, 0, 0.5], ["Cr", "1e", 0.5, 0.5, 0], ["Cr", "1h", 0.5, 0.5, 0.5], ["O", "2i", 0.0734, 0.0167, 0.7504], ["O", "2i", 0.2074, 0.2866, 0.0406], ["O", "2i", 0.2115, 0.2887, 0.4654], ["O", "2i", 0.284, 0.7916, 0.464], ["O", "2i", 0.2921, 0.7889, 0.034], ["O", "2i", 0.4362, 0.5109, 0.7495]], "relaxed_in": "r²SCAN+U (U = 1.7 eV on Mn and 1 eV on Cr)", "starting_structure": "a calculated one from the Open Quantum Materials Database"}, "ground_state": {"method": "r²SCAN+U", "program": "dft", "energy_above_hull_meV_per_atom": 35, "magnetic_order": "ferrimagnetic"}, "notes_on_the_results": {"notes": ["Every transition is moved up by 1.47 eV, which makes the least direct gap 2.06 eV, as in HSE06. The band gap in HSE06 is 1.98 eV, and without phonons nothing is absorbed between the two.", "The transition across r²SCAN+U's least direct gap, at a point near k = (0.5, −0.36, 0), is weak: its Kane energy 2|p|²/m is 0.02 eV, as a mean over polarisations. The first transition at that point whose mean Kane energy is 1 eV or more lies 1.91 eV higher.", "The polarisations' onsets lie close together: their spread, from where one reaches 1 per μm to where all do, is 0.06 eV.", "Up to 9 eV, the mean ε₂, smoothed, has 5 peaks, of which the lowest in energy and the most prominent are 4.6 at 2.4 eV, 6.0 at 4.0 eV, 6.0 at 4.8 eV and 6.2 at 5.5 eV.", "Light of 589 nm lies above the direct gap, so the index there is the real part of a complex one, which we haven't tested and which can change fast with the wavelength. The mean index doesn't rise from 656 nm to 486, where it is 2.92 and 2.35, so it has no Abbe number.", "Sunlight (AM1.5G) offers 15.1 mA/cm² above the band gap of 1.98 eV, of which a film 500 nm thick on a mirror, with no reflection at its front, absorbs 13.0 by direct transitions. With only the radiative loss of a perfect absorber with that gap, a film's efficiency would be 20.1%. That is as uncertain as the absorption near the edge.", "The shift exceeds the gap that it corrects, so the strength of the absorption near the edge is uncertain. Where that absorption is strong, the index is uncertain too, even at long wavelengths. In a magnet one shift for all transitions is crude, and those within an ion's own shell, which colour many such crystals, are missing.", "The remaining notes are on the crystal's structure and ground state.", "The crystal's structure is within 0.1 Å of space group P2_1/m.", "The crystal's relaxation began in space group P2_1/m with 20 atoms in the primitive cell, and didn't keep that symmetry.", "In rougher runs, whose k-points may differ, another magnetic order has nearly the lowest one's energy, and a gap in r²SCAN+U that is about 0.4 eV wider."]}, "run_times": {"this_property": ["HSE06 single point with band energies (20 atoms, 32 k-points, bands at 5 k-points, spin-polarised): 1.7 min on 16 vCPUs (AMD EPYC).", "r²SCAN+U single point with independent-particle optics, 2 runs (20 atoms, 480 k-points, spin-polarised): 3.8 min (1 k-point for the optics, 65 empty bands) and 79 min (91 empty bands) on 16 vCPUs (AMD EPYC).", "Together these used 22 vCPU-hours."]}}